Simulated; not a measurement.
{"formula": "TeO2", "space_group": "C2", "property": "surface energy and band edges", "of": {"face": "(0 0 1)", "termination": "half a plane of O, with O at 1.00 Å and Te at 1.21 Å beneath it as cut"}, "method": {"name": "r²SCAN on a slab, with HSE06 for the band edges that are marked so", "program": "dft", "known_error": "In our tests on ten faces, ionisation energies were on average 0.4 eV off in HSE06 and 0.8 in r²SCAN, and up to 1.1 and 1.7 too low (MgO), and seven faces' affinities 0.3 and 0.4 eV off on average, and up to 0.9 and 1.2; the surface energy is untested."}, "notes": ["The cut leaves half of one plane on each side, and a face that ends in a whole plane can have very different values.", "The cut breaks 16.8 Te–O (1.93 to 2.44 Å) bonds per nm², for the two new faces together.", "The slab is bare and stoichiometric. A learned potential (PET-OMat) chose its cut and starting positions, from which r²SCAN relaxed it, with its middle held. A reconstruction may have been missed.", "The values leave out spin–orbit coupling.", "The remaining notes are on the crystal's structure and ground state.", "The gap in r²SCAN is typically 20 to 30% too narrow, by our tests."], "caution": "Some of these results are doubtful; see the notes after them.", "structure": {"cell": {"a": 7.683, "b": 4.657, "c": 5.363, "beta": 95.55}, "sites": [["Te", "4c", 0.1365, 0, 0.2728], ["O", "2a", 0, 0.7901, 0], ["O", "2b", 0, 0.7952, 0.5], ["O", "4c", 0.1959, 0.214, 0.6871]], "relaxed_in": "r²SCAN", "starting_structure": "a calculated one from the Alexandria database", "slab": {"atoms": 48, "thickness_A": 21.4, "surface_cell": {"a": 4.66, "b": 7.68, "gamma": 90.0}}}, "values": {"surface_energy_J_per_m2": 0.44, "ionisation_energy_eV": 5.82, "electron_affinity_eV": 2.32, "ionisation_energy_hse06_eV": 6.3, "electron_affinity_hse06_eV": 1.97, "gap_at_face_eV": 3.5, "tensile_surface_stress_averaged_over_directions_N_per_m": 1.1, "outer_atoms_move_out_from_slab_middle_A": {"O": -1.04}}, "ground_state": {"method": "r²SCAN", "program": "dft", "energy_above_hull_meV_per_atom": 35, "magnetic_order": "none"}, "notes_on_the_results": {"notes": ["Relaxing forms new Te–O bonds of 1.97 Å in place of severed ones.", "It moves O atoms by up to 3.4 Å, so the values are of a face that has rearranged, and may no longer end as it was cut.", "The surface energy isn't converged with thickness: a thinner slab gives 0.5 J/m².", "The remaining notes are on the crystal's structure and ground state.", "The crystal lies 35 meV per atom above another structure of this formula, a measured one (COD 1520934) in space group P2_12_12_1.", "Another structure of this formula, a measured one (COD 1530871) in space group P4_32_12, lies 34 meV per atom below the crystal."]}, "run_times": {"this_property": ["The learned potential PET-OMat, first guess at the structure, which DFT may not use (6 atoms): 8 s on 4 vCPUs (Intel Xeon).", "The learned potential PET-OMat, screening and relaxations of candidate slabs, 4 runs (at most 128 atoms): from 76 s (1 face) to 4.9 min (12 faces) on 16 vCPUs, summing to 10 min.", "r²SCAN relaxation in a fixed cell, 4 runs (12 k-points, cell with vacuum): from 18 s (36 atoms, 7 steps) to 58 s (36 atoms, 10 steps) on 16 vCPUs, summing to 2.3 min.", "r²SCAN single point, 7 runs: from 11 s (6 atoms, 140 k-points) to 40 s (24 atoms, 20 k-points, cell with vacuum) on 4 vCPUs (Intel Xeon), summing to 2.5 min.", "r²SCAN single point, 9 runs: from 11 s (48 atoms, 15 k-points, cell with vacuum) to 3.5 min (42 atoms, 117 k-points, cell with vacuum) on 16 vCPUs, summing to 9.3 min.", "r²SCAN single point with band energies, 2 runs (cell with vacuum): 30 s (36 atoms, 20 k-points, bands at 28 k-points) and 34 s (48 atoms, 15 k-points, bands at 22 k-points) on 16 vCPUs (AMD EPYC).", "r²SCAN single point with band energies, 2 runs (6 atoms, 75 k-points, bands at 1 k-point): 6 s each on 4 vCPUs (Intel Xeon).", "HSE06 single point with band energies (6 atoms, 75 k-points, bands at 2 k-points): 6 s on 16 vCPUs (AMD EPYC).", "HSE06 single point, 2 runs (cell with vacuum): 27 s (24 atoms, 9 k-points) and 75 s (36 atoms, 6 k-points) on 16 vCPUs (Intel Xeon).", "Together these used 6.9 vCPU-hours.", "These runs were for 4 cuts of its faces together."]}}